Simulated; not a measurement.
{"series": "Light impurities in TiSi, between the sites", "what_changes": "the guest", "about": "These values are gathered from the members' own records, and the series may have further members that aren't given here. A pair of members is compared in the methods that have both. The methods disagree on it if two put it in opposite orders, each by more than any stated margin, and it's otherwise too close to tell if one is within that margin. Signs are counted likewise. A percentage is null where the mean size is within the margin. Agreement between methods doesn't show that they're right.", "quantities": [{"quantity": "the static solution energy from the guest's element, in eV", "methods_and_checks": ["Calculated in VASP, in an ideal crystal, at r²SCAN's structures, which began from learned potentials' searches. The other methods are single points. We found no sound measurement for this sort of guest and host, so these values are unchecked."], "members": [{"member": "H", "note": "The guest's element is taken as H₂ gas.", "r²SCAN": 0.22, "r²SCAN+rVV10": 0.18, "PBEsol": -0.01, "RPBE": 0.37}, {"member": "He", "note": "The guest's element is taken as He gas.", "r²SCAN": 3.9, "r²SCAN+rVV10": 3.88, "PBEsol": 3.67, "RPBE": 3.95}, {"member": "B", "note": "The guest's element is taken as α-rhombohedral B.", "r²SCAN": 1.42, "r²SCAN+rVV10": 1.41, "PBEsol": 1.3, "RPBE": 1.34}, {"member": "C", "note": "The guest's element is taken as diamond, which is not its standard state.", "r²SCAN": 1.66, "r²SCAN+rVV10": 1.66, "PBEsol": 1.56, "RPBE": 1.57}, {"member": "N", "note": "The guest's element is taken as N₂ gas.", "r²SCAN": 0.55, "r²SCAN+rVV10": 0.41, "PBEsol": 0.21, "RPBE": 0.9}, {"member": "O", "note": "The guest's element is taken as O₂ gas.", "r²SCAN": -1.31, "r²SCAN+rVV10": -1.41, "PBEsol": -1.37, "RPBE": -0.83}, {"member": "F", "note": "The guest's element is taken as F₂ gas.", "r²SCAN": -0.57, "r²SCAN+rVV10": -0.65, "PBEsol": -0.42, "RPBE": -0.07}, {"member": "P", "note": "The guest's element is taken as P₂ gas, which is not its standard state.", "r²SCAN": 2.09, "r²SCAN+rVV10": 1.91, "PBEsol": 1.53, "RPBE": 2.13}, {"member": "S", "note": "The guest's element is taken as S₂ gas, which is not its standard state.", "r²SCAN": 2.43, "r²SCAN+rVV10": 2.25, "PBEsol": 1.77, "RPBE": 2.44}, {"member": "Ar", "note": "The guest's element is taken as Ar gas. Its own record lists a doubt.", "r²SCAN": 10.34, "r²SCAN+rVV10": 10.24, "PBEsol": 9.81, "RPBE": 10.21}, {"member": "Br", "note": "The guest's element is taken as Br₂ gas, which is not its standard state. In its lowest form the guest has taken a host atom's site, and pushed that atom out. In the lowest interstitial at least one of the host's atoms has left its own site, which may take a high barrier. The values assume that such an atom stays near, though it may go off altogether and leave the guest with a vacancy. By the quicker settings, the guest in the undisturbed crystal lies about 0.3 eV higher, and would have a higher solution energy, a stronger binding to vacancies and perhaps a lower barrier, by up to that much. Its own record lists a doubt.", "r²SCAN": 6.54, "r²SCAN+rVV10": 6.38, "PBEsol": 5.97, "RPBE": 6.47}, {"member": "I", "note": "The guest's element is taken as I₂ gas, which is not its standard state. In its lowest form the guest has taken a host atom's site, and pushed that atom out. In the lowest interstitial at least one of the host's atoms has left its own site, which may take a high barrier. The values assume that such an atom stays near, though it may go off altogether and leave the guest with a vacancy. By the quicker settings, the guest in the undisturbed crystal lies about 2.0 eV higher, and would have a higher solution energy, a stronger binding to vacancies and perhaps a lower barrier, by up to that much. Its own record lists a doubt.", "r²SCAN": 8.28, "r²SCAN+rVV10": 8.06, "PBEsol": 7.38, "RPBE": 8.03}], "agreement": {"margin": 0.03, "all methods": {"on_each_member's_sign": {"agree": 11, "disagree": 0, "too_close_to_tell": 1}, "on_each_pair's_order": {"agree": 65, "disagree": 0, "too_close_to_tell": 1}}, "r²SCAN+rVV10 against r²SCAN": {"on_each_member's_sign": {"agree": 12, "disagree": 0}, "on_each_pair's_order": {"agree": 66, "disagree": 0}, "mean_difference": -0.102, "mean_absolute_difference_as_percent_of_the_mean_size": 3.1, "mean_absolute_difference_in_changes_between_members_as_percent_of_their_mean_size": 2.1}, "PBEsol against r²SCAN": {"on_each_member's_sign": {"agree": 11, "disagree": 0, "too_close_to_tell": 1}, "on_each_pair's_order": {"agree": 65, "disagree": 0, "too_close_to_tell": 1}, "mean_difference": -0.346, "mean_absolute_difference_as_percent_of_the_mean_size": 11.3, "mean_absolute_difference_in_changes_between_members_as_percent_of_their_mean_size": 8.6}, "RPBE against r²SCAN": {"on_each_member's_sign": {"agree": 12, "disagree": 0}, "on_each_pair's_order": {"agree": 66, "disagree": 0}, "mean_difference": 0.08, "mean_absolute_difference_as_percent_of_the_mean_size": 5.6, "mean_absolute_difference_in_changes_between_members_as_percent_of_their_mean_size": 6.7}}}, {"quantity": "the static migration barrier in the easiest direction, in eV", "methods_and_checks": [{"for": ["H"], "about": "Calculated in VASP, in an ideal crystal, at r²SCAN's structures, which began from learned potentials' searches. The other methods are single points. A check against measurements of hydrogen in compounds had too few cases for a verdict."}, {"for": ["He", "F", "P", "S", "Ar", "Br", "I"], "about": "Calculated in VASP, in an ideal crystal, at r²SCAN's structures, which began from learned potentials' searches. The other methods are single points. We found no sound measurement for this sort of guest and host, so these values are unchecked."}, {"for": ["B", "C", "N", "O"], "about": "Calculated in VASP, in an ideal crystal, at r²SCAN's structures, which began from learned potentials' searches. The other methods are single points. A check against measurements of B, C, N or O in compounds had too few cases for a verdict."}], "members": [{"member": "H", "r²SCAN": 0.64, "r²SCAN+rVV10": 0.65, "PBEsol": 0.68, "RPBE": 0.6}, {"member": "He", "r²SCAN": 0.34, "r²SCAN+rVV10": 0.35, "PBEsol": 0.33, "RPBE": 0.31}, {"member": "B", "note": "With vacancies in equilibrium, r²SCAN has at most about 10^-7 of the guests as interstitials at 400 °C.", "r²SCAN": 1.73, "r²SCAN+rVV10": 1.75, "PBEsol": 1.83, "RPBE": 1.67}, {"member": "C", "r²SCAN": 1.5, "r²SCAN+rVV10": 1.52, "PBEsol": 1.56, "RPBE": 1.42}, {"member": "N", "r²SCAN": 0.95, "r²SCAN+rVV10": 1.01, "PBEsol": 1.19, "RPBE": 0.94}, {"member": "O", "note": "With vacancies in equilibrium, r²SCAN has at most about 10^-3 of the guests as interstitials at 400 °C.", "r²SCAN": 0.67, "r²SCAN+rVV10": 0.68, "PBEsol": 0.78, "RPBE": 0.62}, {"member": "F", "note": "With vacancies in equilibrium, r²SCAN has at most about 10^-6 of the guests as interstitials at 400 °C.", "r²SCAN": 0.79, "r²SCAN+rVV10": 0.83, "PBEsol": 0.84, "RPBE": 0.71}, {"member": "P", "note": "With vacancies in equilibrium, r²SCAN has at most about 10^-27 of the guests as interstitials at 400 °C.", "r²SCAN": 1.44, "r²SCAN+rVV10": 1.47, "PBEsol": 1.54, "RPBE": 1.4}, {"member": "S", "note": "With vacancies in equilibrium, r²SCAN has at most about 10^-21 of the guests as interstitials at 400 °C.", "r²SCAN": 1.47, "r²SCAN+rVV10": 1.5, "PBEsol": 1.58, "RPBE": 1.42}, {"member": "Ar", "note": "With vacancies in equilibrium, r²SCAN has at most about 10^-24 of the guests as interstitials at 400 °C. Its own record lists a doubt.", "r²SCAN": 1.37, "r²SCAN+rVV10": 1.37, "PBEsol": 1.29, "RPBE": 1.3}, {"member": "Br", "note": "In its lowest form the guest has taken a host atom's site, and pushed that atom out. In the lowest interstitial at least one of the host's atoms has left its own site, which may take a high barrier. The values assume that such an atom stays near, though it may go off altogether and leave the guest with a vacancy. By the quicker settings, the guest in the undisturbed crystal lies about 0.3 eV higher, and would have a higher solution energy, a stronger binding to vacancies and perhaps a lower barrier, by up to that much. With vacancies in equilibrium, r²SCAN has at most about 10^-27 of the guests as interstitials at 400 °C. Its own record lists a doubt.", "r²SCAN": 1.5, "r²SCAN+rVV10": 1.51, "PBEsol": 1.43, "RPBE": 1.38}, {"member": "I", "note": "In its lowest form the guest has taken a host atom's site, and pushed that atom out. In the lowest interstitial at least one of the host's atoms has left its own site, which may take a high barrier. The values assume that such an atom stays near, though it may go off altogether and leave the guest with a vacancy. By the quicker settings, the guest in the undisturbed crystal lies about 2.0 eV higher, and would have a higher solution energy, a stronger binding to vacancies and perhaps a lower barrier, by up to that much. With vacancies in equilibrium, r²SCAN has at most about 10^-28 of the guests as interstitials at 400 °C. Its own record lists a doubt.", "r²SCAN": 2.09, "r²SCAN+rVV10": 2.13, "PBEsol": 2.09, "RPBE": 1.87}], "agreement": {"margin": 0.03, "all methods": {"on_each_member's_sign": {"agree": 12, "disagree": 0}, "on_each_pair's_order": {"agree": 59, "disagree": 1, "too_close_to_tell": 6}}, "r²SCAN+rVV10 against r²SCAN": {"on_each_member's_sign": {"agree": 12, "disagree": 0}, "on_each_pair's_order": {"agree": 61, "disagree": 0, "too_close_to_tell": 5}, "mean_difference": 0.0233, "mean_absolute_difference_as_percent_of_the_mean_size": 1.9, "mean_absolute_difference_in_changes_between_members_as_percent_of_their_mean_size": 3.2}, "PBEsol against r²SCAN": {"on_each_member's_sign": {"agree": 12, "disagree": 0}, "on_each_pair's_order": {"agree": 59, "disagree": 1, "too_close_to_tell": 6}, "mean_difference": 0.0542, "mean_absolute_difference_as_percent_of_the_mean_size": 6.7, "mean_absolute_difference_in_changes_between_members_as_percent_of_their_mean_size": 16.7}, "RPBE against r²SCAN": {"on_each_member's_sign": {"agree": 12, "disagree": 0}, "on_each_pair's_order": {"agree": 59, "disagree": 0, "too_close_to_tell": 7}, "mean_difference": -0.0708, "mean_absolute_difference_as_percent_of_the_mean_size": 5.9, "mean_absolute_difference_in_changes_between_members_as_percent_of_their_mean_size": 9.2}}}, {"quantity": "log₁₀ of a lone interstitial's diffusivity in m²/s, in the fastest direction at 400 °C, by transition-state theory with the guest's own vibrations", "methods_and_checks": [{"for": ["H"], "about": "Calculated in VASP, in an ideal crystal, at r²SCAN's structures, which began from learned potentials' searches. The other methods are single points. A check against measurements of hydrogen in compounds had too few cases for a verdict."}, {"for": ["He", "F", "P", "S", "Ar", "Br", "I"], "about": "Calculated in VASP, in an ideal crystal, at r²SCAN's structures, which began from learned potentials' searches. The other methods are single points. We found no sound measurement for this sort of guest and host, so these values are unchecked."}, {"for": ["B", "C", "N", "O"], "about": "Calculated in VASP, in an ideal crystal, at r²SCAN's structures, which began from learned potentials' searches. The other methods are single points. A check against measurements of B, C, N or O in compounds had too few cases for a verdict."}], "members": [{"member": "H", "r²SCAN": -11.1, "r²SCAN+rVV10": -11.2, "PBEsol": -11.4, "RPBE": -10.8}, {"member": "He", "r²SCAN": -9.7, "r²SCAN+rVV10": -9.7, "PBEsol": -9.6, "RPBE": -9.4}, {"member": "B", "note": "With vacancies in equilibrium, r²SCAN has at most about 10^-7 of the guests as interstitials at 400 °C.", "r²SCAN": -19.4, "r²SCAN+rVV10": -19.6, "PBEsol": -20.2, "RPBE": -19.0}, {"member": "C", "r²SCAN": -17.9, "r²SCAN+rVV10": -18.1, "PBEsol": -18.4, "RPBE": -17.3}, {"member": "N", "r²SCAN": -13.8, "r²SCAN+rVV10": -14.2, "PBEsol": -15.6, "RPBE": -13.7}, {"member": "O", "note": "With vacancies in equilibrium, r²SCAN has at most about 10^-3 of the guests as interstitials at 400 °C.", "r²SCAN": -11.5, "r²SCAN+rVV10": -11.7, "PBEsol": -12.5, "RPBE": -11.3}, {"member": "F", "note": "With vacancies in equilibrium, r²SCAN has at most about 10^-6 of the guests as interstitials at 400 °C.", "r²SCAN": -12.3, "r²SCAN+rVV10": -12.5, "PBEsol": -12.7, "RPBE": -11.7}, {"member": "P", "note": "With vacancies in equilibrium, r²SCAN has at most about 10^-27 of the guests as interstitials at 400 °C.", "r²SCAN": -17.5, "r²SCAN+rVV10": -17.7, "PBEsol": -18.3, "RPBE": -17.2}, {"member": "S", "note": "With vacancies in equilibrium, r²SCAN has at most about 10^-21 of the guests as interstitials at 400 °C.", "r²SCAN": -17.3, "r²SCAN+rVV10": -17.6, "PBEsol": -18.1, "RPBE": -16.9}, {"member": "Ar", "note": "With vacancies in equilibrium, r²SCAN has at most about 10^-24 of the guests as interstitials at 400 °C. Its own record lists a doubt.", "r²SCAN": -16.6, "r²SCAN+rVV10": -16.6, "PBEsol": -16.0, "RPBE": -16.0}, {"member": "Br", "note": "In its lowest form the guest has taken a host atom's site, and pushed that atom out. In the lowest interstitial at least one of the host's atoms has left its own site, which may take a high barrier. The values assume that such an atom stays near, though it may go off altogether and leave the guest with a vacancy. By the quicker settings, the guest in the undisturbed crystal lies about 0.3 eV higher, and would have a higher solution energy, a stronger binding to vacancies and perhaps a lower barrier, by up to that much. With vacancies in equilibrium, r²SCAN has at most about 10^-27 of the guests as interstitials at 400 °C. Its own record lists a doubt.", "r²SCAN": -18.2, "r²SCAN+rVV10": -18.3, "PBEsol": -17.7, "RPBE": -17.4}, {"member": "I", "note": "In its lowest form the guest has taken a host atom's site, and pushed that atom out. In the lowest interstitial at least one of the host's atoms has left its own site, which may take a high barrier. The values assume that such an atom stays near, though it may go off altogether and leave the guest with a vacancy. By the quicker settings, the guest in the undisturbed crystal lies about 2.0 eV higher, and would have a higher solution energy, a stronger binding to vacancies and perhaps a lower barrier, by up to that much. With vacancies in equilibrium, r²SCAN has at most about 10^-28 of the guests as interstitials at 400 °C. Its own record lists a doubt.", "r²SCAN": -22.0, "r²SCAN+rVV10": -22.3, "PBEsol": -22.0, "RPBE": -20.4}], "agreement": {"margin": 0.3, "all methods": {"on_each_member's_sign": {"agree": 12, "disagree": 0}, "on_each_pair's_order": {"agree": 59, "disagree": 2, "too_close_to_tell": 5}}, "r²SCAN+rVV10 against r²SCAN": {"on_each_member's_sign": {"agree": 12, "disagree": 0}, "on_each_pair's_order": {"agree": 64, "disagree": 0, "too_close_to_tell": 2}, "mean_difference": -0.183, "mean_absolute_difference_as_percent_of_the_mean_size": 1.2, "mean_absolute_difference_in_changes_between_members_as_percent_of_their_mean_size": 3.0}, "PBEsol against r²SCAN": {"on_each_member's_sign": {"agree": 12, "disagree": 0}, "on_each_pair's_order": {"agree": 59, "disagree": 2, "too_close_to_tell": 5}, "mean_difference": -0.433, "mean_absolute_difference_as_percent_of_the_mean_size": 4.1, "mean_absolute_difference_in_changes_between_members_as_percent_of_their_mean_size": 17.5}, "RPBE against r²SCAN": {"on_each_member's_sign": {"agree": 12, "disagree": 0}, "on_each_pair's_order": {"agree": 62, "disagree": 0, "too_close_to_tell": 4}, "mean_difference": 0.517, "mean_absolute_difference_as_percent_of_the_mean_size": 3.3, "mean_absolute_difference_in_changes_between_members_as_percent_of_their_mean_size": 8.9}}}]}